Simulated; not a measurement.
{"formula": "ErCu4Al8", "space_group": "I4/mmm", "property": "dilute substitutional solute", "of": {"solute": "Si"}, "method": {"name": "r²SCAN supercell, relaxed in a fixed cell and corrected for its strain", "program": "our DFT code", "known_error": "In pure non-magnetic metals, plain r²SCAN missed 22 measured heats of solution by 0.13 eV on average and up to 0.5, 32 changes of volume by 0.6 Å³ and up to 3.8, with transition metals' the worst, and 18 bindings with a vacancy by 0.07 eV and up to 0.2, and all three heats at saturation were 0.3 to 0.7 eV too high; no compound was checked."}, "notes": ["One atom of Si took the place of one of Al or Cu or Er in a supercell of 52 atoms that repeats every 10.1 Å, and the atoms were relaxed in the fixed cell. Each of four unlike sites was calculated.", "An element's sites are numbered in the order in which the structure lists them.", "The remaining notes are on the crystal's structure and ground state.", "Er is calculated as trivalent, with its 4f electrons held in the core, so their moment and levels are left out. Its PAW file is pslibrary's, regenerated with an added f projector that was set by agreement with VASP."], "structure": {"cell": {"a": 8.725, "c": 5.078}, "sites": [["Er", "2a", 0, 0, 0], ["Cu", "8f", 0.25, 0.25, 0.25], ["Al", "8i", 0.348, 0, 0], ["Al", "8j", 0.2815, 0.5, 0]], "relaxed_in": "r²SCAN", "starting_structure": "a calculated one from the Materials Project"}, "values": {"replaces": "Al", "site": ["Al", "8j", 0.2815, 0.5, 0], "heat_of_solution_from_its_element_eV": 0.8, "chemical_potential_of_the_replaced_atom_for_that_heat_from_its_element_eV": -0.06, "heat_of_solution_at_saturation_eV": 0.97, "change_of_volume_Å3_per_solute_atom": -1.8}, "ground_state": {"method": "r²SCAN", "program": "our DFT code", "energy_above_hull_meV_per_atom": 0, "magnetic_order_without_4f_moments": "none"}, "notes_on_the_results": {"notes": ["Its heat of solution on Al2 is 0.80 eV, counted from Si (space group Fd-3m). That is for the growth of the host that favours the solute most, with a chemical potential, counted from the element at 0 K, of −0.06 eV for Al, in equilibrium with solid ErAl₃ from the Materials Project and solid ErCu₅Al₇ (structure by analogy). The heat would be 0.83 eV on Al1, 1.49 eV on Cu and 2.06 eV on Er, in the growth that favours each. So those differences needn't be site preferences. The Si prefers the site of Al2 to that of Cu by 0.77 eV where the host is grown poorest in Al, and the site of Al2 to that of Cu by 0.63 eV where it is poorest in Cu or Er. At saturation the heat on Al2 is 0.97 eV, with chemical potentials, counted from the elements at 0 K, of −0.15 eV for Si and −0.04 eV for Al, in equilibrium with solid CuAl₂ from the Materials Project, solid ErCu₅Al₇ (structure by analogy) and solid Er₂CuSi₃ from Alexandria. That heat depends on how stable solid ErCu₅Al₇ and solid Er₂CuSi₃ really are, for which only a predicted structure was used. The higher the heat at saturation, the less dissolves.", "With the Si on Al2, relaxing moves the nearest atoms: 4 Cu by 0.02 Å inwards; 6 Al by 0.01 Å inwards. The Si ends 0.02 Å off the site, and as nearest neighbours has 4 Cu at 2.52 Å and 6 Al at 2.67 to 2.80 Å. By the cell's stress and the host's bulk modulus, each atom of Si would shrink the crystal by 1.8 Å³, or 12% of a mean atom's volume. This state has no moments, and no run started with one on the solute.", "On Al1 the Si would change the volume by −1.4 Å³, and has 9 Al at 2.60 to 3.18 Å, 4 Cu at 2.67 Å and 1 Er at 2.95 Å. On Cu it would change the volume by +5.2 Å³, and has 2 Cu at 2.51 Å and 8 Al at 2.57 to 2.72 Å. On Er it would change the volume by +0.8 Å³, ends 0.87 Å off the site, and has 6 Al at 2.53 to 2.88 Å and 2 Cu at 2.63 Å.", "No site between the atoms was calculated. Each cell was relaxed again after the Si had been pushed 0.3 Å off its place, so that no symmetry could hold it. That lowered the cell's energy by 0.34 eV for the lone Si on Er, and the results above are for that form. A lower form may still have been missed. Zero-point motion and the entropy of vibrations are left out. The 4f electrons of Er are held in the core, so their moments are left out, and their number can't change."]}, "run_times": {"this_property": ["Choice of a supercell: 2 s on 16 vCPUs (AMD EPYC).", "Our DFT code, r²SCAN single point, 13 runs: from 9 s (13 atoms, 768 k-points) to 5.7 min (52 atoms, 192 k-points) on 16 vCPUs, summing to 18 min.", "Our DFT code, r²SCAN relaxation in a fixed cell, 13 runs (52 atoms, 3×3×3 k-mesh): from 11 s (4 steps) to 93 s (7 steps) on 16 vCPUs, summing to 11 min.", "Together these used 7.8 vCPU-hours.", "Its runs, timed or not, include those on the perfect crystal, but not any shared ones behind its elements' energies and its competing phases."]}}